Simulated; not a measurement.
{"formula": "Zr3Au", "space_group": "Pm-3n", "property": "relaxed structure and ground state", "method": {"name": "SCAN", "program": "VASP 6.6.1", "in_general": "The crystal is relaxed with density functional theory in VASP, a plane-wave PAW code, using SCAN, a meta-GGA functional, with spin. DFT starts from a learned potential's guess (PET-MAD or PET-OMat) where that lies near the starting structure, and from the starting structure too where the guess goes far. A few collinear magnetic orders are tried wherever a moment survives, and the relaxation keeps the starting symmetry unless such an order lowers it. All this is at 0 K, for perfectly ordered crystals, without zero-point energy, spin–orbit coupling, a Hubbard U or long-range dispersion forces. VASP gives the energies, forces and stresses, and our own optimiser moves the atoms and the cell, with the stress corrected for the finite cutoff."}, "values": {"volume_Å3_per_atom": 20.6, "density_g_per_cm3": 9.49, "formation_energy_eV_per_atom": -0.535, "band_gap_eV": 0.0, "magnetic_order": "none"}, "structure": {"cell": {"a": 5.482}, "sites": [["Zr", "6c", 0.25, 0, 0.5], ["Au", "2a", 0, 0, 0]], "relaxed_in": "SCAN", "starting_structure": "a measured one from the Crystallography Open Database", "before_relaxation": {"space_group": "Pm-3n", "cell": {"a": 5.486}, "sites": [["Zr", "6c", 0.25, 0, 0.5], ["Au", "2a", 0, 0, 0]]}}, "measured": ["Measured at an unlisted temperature: a = 5.486 Å (Zeitschrift für Metallkunde 53, 433, 1962; COD 1510331). The relaxed volume is 0.2% smaller."], "notes_on_the_results": {"notes": ["Relaxed Zr₃Au: space group Pm-3n, 8 atoms in the primitive cell, 20.60 Å³ per atom, 9.49 g/cm³", "Neighbours: Zr has 10 Zr (2 at 2.74 and 8 at 3.36 Å) and 4 Au at 3.06 Å. Au has 12 Zr at 3.06 Å [icosahedron].", "Formation energy: −0.535 eV per atom, from ω-Zr (space group P6/mmm; SCAN puts this form 15 meV per atom lower than hcp Zr) and fcc Au (space group Fm-3m).", "Magnetism: no moments. No lower state came from starting with parallel spins. The first, coarse run had moments, which died in the relaxation.", "Band gap (SCAN): none, so it is a metal. The density of states at the Fermi level, averaged over about 0.1 eV, is 0.88 per eV per atom."]}, "run_times": {"this_calculation": ["VASP, SCAN single point, 4 runs (8 atoms): from 1.8 min (128 k-points, light settings) to 5.2 min (128 k-points, spin-polarised, light settings) on 4 vCPUs (AMD EPYC), summing to 16 min.", "The learned potential PET-OMat, finite-difference Hessian to precondition DFT's relaxation, 2 runs (8 atoms): 8 s each on 4 vCPUs (AMD EPYC).", "VASP, SCAN relaxation, 2 runs (8 atoms, 128 k-points, spin-polarised, 3 steps): 7.0 to 8.2 min each on 16 vCPUs (AMD EPYC).", "VASP, SCAN single point with band energies (8 atoms, 250 k-points, bands at 48 k-points): 7.5 min on 4 vCPUs (AMD EPYC).", "Together these used 5.6 vCPU-hours."]}}